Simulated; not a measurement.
{"formula": "Ti2ZnN", "space_group": "P6_3/mmc", "property": "surface energy and work function", "of": {"face": "(1 0 -1 0)", "termination": "half a plane of N, with Ti2Zn at 0.87 Å beneath it as cut"}, "method": {"name": "r²SCAN on a slab", "program": "dft", "known_error": "In our r²SCAN tests, work functions were 0.2 eV too low on average and up to 0.7 (37 faces of 16 crystals), and five elements' mean surface energies within 21% of measurement; compounds' are untested."}, "notes": ["The surface stress is rough: in our test on one face of a metal, it went from 0.8 to 1.9 N/m with the mesh and the thickness.", "The cut leaves half of one plane on each side, and a face that ends in a whole plane can have very different values.", "The cut breaks 25.0 Ti–Ti (2.84 to 3.00 Å), 15.0 Ti–N (2.07 Å), 10.0 Ti–Zn (2.80 Å) and 10.0 Zn–Zn (3.00 Å) bonds per nm², for the two new faces together.", "The slab is bare and stoichiometric. A learned potential (PET-OMat) chose its cut and starting positions, from which r²SCAN relaxed it. A reconstruction may have been missed, and no other thickness was tried."], "caution": "Some of these results are doubtful; see the notes after them.", "structure": {"cell": {"a": 3.005, "c": 13.302}, "sites": [["Ti", "4f", "1/3", "2/3", 0.5846], ["Zn", "2c", "1/3", "2/3", 0.25], ["N", "2a", 0, 0, 0]], "relaxed_in": "r²SCAN", "starting_structure": "a calculated one from the Open Quantum Materials Database", "slab": {"atoms": 64, "thickness_A": 10.4, "surface_cell": {"a": 6.01, "b": 13.3, "gamma": 90.0}}}, "values": {"surface_energy_J_per_m2": 2.17, "work_function_eV": 4.21, "tensile_surface_stress_averaged_over_directions_N_per_m": -0.8, "outer_atoms_move_out_from_slab_middle_A": {"N": -0.17}}, "ground_state": {"method": "r²SCAN", "program": "dft", "energy_above_hull_meV_per_atom": 39, "magnetic_order": "none"}, "notes_on_the_results": {"notes": ["Relaxing moves Zn atoms by up to 1.2 Å, so the values are of a face that has rearranged, and may no longer end as it was cut.", "Another cut of this face gives 2.31 J/m², as the mean of its two sides.", "The remaining notes are on the crystal's structure and ground state.", "The crystal lies 39 meV per atom above another structure of this formula, one from the Materials Project in space group Cmcm."]}, "run_times": {"this_property": ["The learned potential PET-OMat, first guess at the structure, which DFT may not use (8 atoms): 8 s on 4 vCPUs (AMD EPYC).", "The learned potential PET-OMat, screening and relaxations of candidate slabs, 3 runs (at most 112 atoms): from 66 s (1 face) to 2.8 min (13 faces) on 16 vCPUs, summing to 5.6 min.", "r²SCAN relaxation in a fixed cell (8 atoms, 144 k-points, cell with vacuum, 5 steps): 24 s on 4 vCPUs (AMD EPYC).", "r²SCAN relaxation in a fixed cell, 4 runs (cell with vacuum): from 5.6 min (64 atoms, 18 k-points, 8 steps) to 25 min (80 atoms, 18 k-points, 8 steps) on 16 vCPUs, summing to 45 min.", "r²SCAN single point, 4 runs (8 atoms): from 9 s (1,620 k-points) to 76 s (1,872 k-points) on 4 vCPUs (AMD EPYC), summing to 2.4 min.", "r²SCAN single point, 6 runs: from 61 s (16 atoms, 936 k-points) to 11 min (80 atoms, 36 k-points, cell with vacuum) on 16 vCPUs, summing to 30 min.", "Together these used 22 vCPU-hours.", "These runs were for 5 cuts of its faces together."]}}